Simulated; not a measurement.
{"material": "amorphous Ga₀.₆Zr₀.₄O₁.₇ on Si", "family": "amorphous insulators on silicon, germanium and other cubic channels", "design": {"channel": "Si", "host": "Ga", "guest": "Zr", "share": 0.4, "nitrogen": 0}, "what": "one periodic stack of amorphous Ga₀.₆Zr₀.₄O₁.₇ and Si(001), with two interfaces", "formula": "Ga28Zr19O96Si88", "method": "A stack is periodic, with two abrupt interfaces on Si(001), and has no native oxide, interlayer, hydrogen or fixed charge. The insulator has just enough extra anions to take the electrons of the faces' cut bonds. The insulator was melted and quenched between the faces by the learned potential PET-MAD, with every mass set to 25 u, under restraints that keep the channel whole, its back bonds free of anions, the anions apart and the film unpolarised. Then r²SCAN relaxed it for up to about eight steps at one k-point, with the channel's inner planes held, and lined up the two sides by the potentials at their atoms. The insulator's edges are medians over 6 cells of the glass alone, which PET-MAD quenched and r²SCAN relaxed. They are from PBE0 with 1/ε∞ of exact exchange, in one snapshot of PET-MAD's zero-point and 300 K vibrations. The channel's edges are HSE06's at r²SCAN's lattice, with the valence edge raised as spin–orbit coupling raises r²SCAN's. The code is our DFT code, but for the channel's lattice and spin–orbit shift and the glass's ε∞, which are VASP's.", "check_against_measurements": {"summary": "This method failed its check, against internal photoemission from one group on 12 channels and photoemission from seven groups on silicon. Between channels, a change in the insulator's conduction edge over the channel's valence edge was 0.68 eV off (root mean square), where 0.5 was allowed and predicting no change gives 0.70. A change of insulator was 0.69 eV off for electrons, against 0.64, and 0.87 for holes, against 0.92. Without silica, both were about twice as far off as predicting no change. Against internal photoemission, the conduction edges of insulators other than silica lay 0.5 eV too low on silicon, on average, and 0.5 eV too high on germanium. Barriers for holes were 0.7 eV too high on average, and Al₂O₃'s and HfO₂'s on silicon 0.9 to 2.3 eV too high. Nine of the alloy channels weren't compared, SiGe among them. The channel's gap, which the barrier for electrons subtracts, is unchecked, as are the density, the permittivity and the bonds.", "properties": {}}, "caveats": ["The potential feels no long-range field, and it sets where the ions near the interface end up, and so the interface's dipole. Melting eight pairs again in r²SCAN moved their mean barriers by up to 0.7 eV, and the standard errors leave that out.", "A stack has a gap if r²SCAN gives it over 0.3 eV at its one k-point. The others are averaged in, and the mean is unsound if they are the majority.", "By our own rule, a cell is partly crystallised if its cations' strongest Bragg peak is over half a perfect crystal's. Glassy ones have 0.15 to 0.4 of it, and some lie between.", "The hybrid's gaps of these glasses can miss those of real films by about 2 eV either way. Silica's is 9.9 eV against a measured 8.9 (Afanas'ev and Stesmans, 2000)."], "this_stack": {"electron_barrier_ev": -0.001, "hole_barrier_ev": 4.172, "r2scan_gap_at_one_k_point_ev": 0.665}, "mean_of_all_stacks": {"electron_barrier_ev": -0.024, "hole_barrier_ev": 4.195, "percent_with_a_gap": 70.0}, "partly_crystallised": false, "strongest_bragg_peak_of_the_cations": 0.188, "mean_atom_of_the_channel_faces": {"bonds_to_insulator_anions": 2.0, "bonds_to_insulator_cations": 0.0, "bonds_along_the_face": 0.0, "share_with_under_four_bonds": 0.0}, "largest_force_left_ev_angstrom": 0.048, "quench_ps": 14.7, "structure_from_learned_potential": {"lattice_angstrom": [[10.88, 0.0, 0.0], [0.0, 10.88, 0.0], [0.0, 0.0, 31.433]], "sites_fractional": [["Si", 0.0185, 0.0245, 0.4356], ["Si", 0.2387, 0.2206, 0.4369], ["Si", 0.0229, 0.5118, 0.4301], ["Si", 0.2289, 0.7176, 0.4398], ["Si", 0.5237, 0.0218, 0.426], ["Si", 0.7274, 0.234, 0.4368], ["Si", 0.5336, 0.5232, 0.4346], ["Si", 0.7343, 0.7381, 0.4312], ["Si", 0.1384, 0.3719, 0.3909], ["Si", 0.3745, 0.1264, 0.3878], ["Si", 0.1267, 0.871, 0.3953], ["Si", 0.3763, 0.6224, 0.3936], ["Si", 0.6311, 0.3779, 0.3907], ["Si", 0.8764, 0.1311, 0.3925], ["Si", 0.6312, 0.8768, 0.3862], ["Si", 0.8805, 0.6273, 0.3899], ["Si", 0.0025, 0.2537, 0.3479], ["Si", 0.2483, 0.9956, 0.3476], ["Si", 0.0027, 0.7547, 0.3474], ["Si", 0.2561, 0.5001, 0.3471], ["Si", 0.5014, 0.2548, 0.3467], ["Si", 0.757, 0.0049, 0.346], ["Si", 0.4972, 0.7496, 0.3472], ["Si", 0.7544, 0.5016, 0.3466], ["Si", 0.125, 0.125, 0.3029], ["Si", 0.375, 0.375, 0.3029], ["Si", 0.125, 0.625, 0.3029], ["Si", 0.375, 0.875, 0.3029], ["Si", 0.625, 0.125, 0.3029], ["Si", 0.875, 0.375, 0.3029], ["Si", 0.625, 0.625, 0.3029], ["Si", 0.875, 0.875, 0.3029], ["Si", 0.0, 0.0, 0.2596], ["Si", 0.25, 0.25, 0.2596], ["Si", 0.0, 0.5, 0.2596], ["Si", 0.25, 0.75, 0.2596], ["Si", 0.5, 0.0, 0.2596], ["Si", 0.75, 0.25, 0.2596], ["Si", 0.5, 0.5, 0.2596], ["Si", 0.75, 0.75, 0.2596], ["Si", 0.125, 0.375, 0.2163], ["Si", 0.375, 0.125, 0.2163], ["Si", 0.125, 0.875, 0.2163], ["Si", 0.375, 0.625, 0.2163], ["Si", 0.625, 0.375, 0.2163], ["Si", 0.875, 0.125, 0.2163], ["Si", 0.625, 0.875, 0.2163], ["Si", 0.875, 0.625, 0.2163], ["Si", 0.0, 0.25, 0.1731], ["Si", 0.25, 0.0, 0.1731], ["Si", 0.0, 0.75, 0.1731], ["Si", 0.25, 0.5, 0.1731], ["Si", 0.5, 0.25, 0.1731], ["Si", 0.75, 0.0, 0.1731], ["Si", 0.5, 0.75, 0.1731], ["Si", 0.75, 0.5, 0.1731], ["Si", 0.125, 0.125, 0.1298], ["Si", 0.375, 0.375, 0.1298], ["Si", 0.125, 0.625, 0.1298], ["Si", 0.375, 0.875, 0.1298], ["Si", 0.625, 0.125, 0.1298], ["Si", 0.875, 0.375, 0.1298], ["Si", 0.625, 0.625, 0.1298], ["Si", 0.875, 0.875, 0.1298], ["Si", 0.9942, 0.0022, 0.0873], ["Si", 0.2532, 0.2512, 0.0853], ["Si", 0.0, 0.4986, 0.0843], ["Si", 0.2569, 0.7455, 0.0864], ["Si", 0.499, 0.9978, 0.0854], ["Si", 0.751, 0.2523, 0.0857], ["Si", 0.4995, 0.4982, 0.0847], ["Si", 0.7531, 0.7498, 0.0845], ["Si", 0.1293, 0.3745, 0.0406], ["Si", 0.3804, 0.1277, 0.0411], ["Si", 0.123, 0.8727, 0.0489], ["Si", 0.3786, 0.6227, 0.0389], ["Si", 0.6249, 0.3724, 0.0409], ["Si", 0.8781, 0.1312, 0.0417], ["Si", 0.6236, 0.8727, 0.0413], ["Si", 0.8782, 0.6255, 0.0389], ["Si", 0.0308, 0.2263, 0.9963], ["Si", 0.2277, 0.0124, 0.0067], ["Si", 0.0349, 0.7342, 0.9995], ["Si", 0.2338, 0.5158, 0.995], ["Si", 0.5232, 0.2298, 0.9939], ["Si", 0.7296, 0.0238, 0.0019], ["Si", 0.5282, 0.7235, 0.9946], ["Si", 0.7356, 0.5105, 0.9972], ["O", 0.5489, 0.1016, 0.7146], ["Zr", 0.0385, 0.1991, 0.5938], ["Zr", 0.1646, 0.4484, 0.5636], ["O", 0.4593, 0.2149, 0.6439], ["O", 0.182, 0.1744, 0.6453], ["Zr", 0.8899, 0.3719, 0.9068], ["Ga", 0.2239, 0.0139, 0.6702], ["Ga", 0.4718, 0.9473, 0.7003], ["O", 0.6306, 0.94, 0.7857], ["O", 0.7587, 0.2778, 0.4871], ["O", 0.5825, 0.3751, 0.8145], ["O", 0.4455, 0.1257, 0.5487], ["O", 0.3386, 0.5888, 0.7239], ["O", 0.1167, 0.5943, 0.7521], ["O", 0.2761, 0.4569, 0.9506], ["Zr", 0.9356, 0.6154, 0.7452], ["O", 0.4731, 0.4191, 0.6794], ["Ga", 0.6299, 0.9726, 0.8449], ["Zr", 0.8054, 0.0428, 0.6397], ["O", 0.3123, 0.2754, 0.8732], ["O", 0.8721, 0.8706, 0.6547], ["O", 0.7858, 0.7729, 0.7394], ["Ga", 0.3523, 0.6768, 0.5292], ["O", 0.0225, 0.8893, 0.8772], ["Zr", 0.8908, 0.6432, 0.5658], ["Ga", 0.7667, 0.7555, 0.6802], ["O", 0.7775, 0.9562, 0.8681], ["O", 0.3979, 0.7511, 0.7845], ["O", 0.722, 0.2974, 0.6546], ["Ga", 0.8285, 0.6029, 0.8336], ["O", 0.8263, 0.5033, 0.7821], ["O", 0.95, 0.4206, 0.4615], ["Ga", 0.0183, 0.8555, 0.8201], ["O", 0.5225, 0.8362, 0.8557], ["O", 0.1413, 0.0742, 0.7189], ["Zr", 0.8547, 0.8617, 0.9139], ["O", 0.9039, 0.5276, 0.8758], ["O", 0.8275, 0.517, 0.6117], ["O", 0.9556, 0.9926, 0.4818], ["O", 0.9362, 0.1869, 0.6613], ["O", 0.791, 0.4469, 0.9554], ["Ga", 0.8406, 0.3018, 0.7016], ["Ga", 0.5988, 0.5022, 0.5282], ["Zr", 0.3424, 0.8541, 0.8362], ["O", 0.9919, 0.2804, 0.9509], ["O", 0.1351, 0.6284, 0.9853], ["O", 0.9354, 0.4423, 0.7001], ["O", 0.4947, 0.7635, 0.9462], ["O", 0.2679, 0.922, 0.9681], ["O", 0.7516, 0.7798, 0.5679], ["O", 0.682, 0.1288, 0.5975], ["Ga", 0.667, 0.4398, 0.7715], ["O", 0.5149, 0.6447, 0.5504], ["O", 0.2967, 0.305, 0.5818], ["O", 0.3639, 0.0335, 0.8055], ["O", 0.7675, 0.5358, 0.5265], ["O", 0.6864, 0.3095, 0.7316], ["O", 0.2915, 0.764, 0.4841], ["O", 0.8578, 0.2882, 0.5634], ["Ga", 0.6765, 0.0807, 0.7534], ["O", 0.28, 0.5303, 0.528], ["Zr", 0.5847, 0.7656, 0.5987], ["O", 0.2545, 0.4044, 0.7971], ["O", 0.0163, 0.8081, 0.9537], ["Ga", 0.7473, 0.3719, 0.6027], ["O", 0.7492, 0.7176, 0.9097], ["O", 0.1287, 0.1212, 0.446], ["O", 0.1771, 0.8629, 0.7953], ["O", 0.6191, 0.1295, 0.4431], ["Zr", 0.946, 0.1758, 0.8043], ["O", 0.0329, 0.8183, 0.7251], ["O", 0.1819, 0.0614, 0.5599], ["O", 0.913, 0.6551, 0.6817], ["O", 0.4699, 0.9536, 0.4682], ["O", 0.1187, 0.6163, 0.4498], ["O", 0.7736, 0.2664, 0.8787], ["Zr", 0.2368, 0.7472, 0.7393], ["Zr", 0.5752, 0.677, 0.8959], ["Zr", 0.5069, 0.0631, 0.6084], ["O", 0.0323, 0.6561, 0.614], ["O", 0.0558, 0.3788, 0.6192], ["Ga", 0.5714, 0.2736, 0.6856], ["O", 0.5375, 0.7973, 0.7147], ["O", 0.6217, 0.3576, 0.5626], ["Zr", 0.8363, 0.9128, 0.5203], ["O", 0.201, 0.3498, 0.7022], ["O", 0.9996, 0.5146, 0.5396], ["O", 0.4937, 0.5176, 0.8974], ["O", 0.259, 0.7509, 0.8796], ["O", 0.3028, 0.2446, 0.4824], ["Ga", 0.1819, 0.2996, 0.8327], ["O", 0.6039, 0.5808, 0.7448], ["O", 0.1275, 0.1118, 0.9871], ["O", 0.6574, 0.6637, 0.6519], ["O", 0.63, 0.6133, 0.9843], ["O", 0.9569, 0.2412, 0.745], ["O", 0.9838, 0.8081, 0.5445], ["O", 0.2644, 0.5084, 0.6215], ["Ga", 0.969, 0.5099, 0.6464], ["O", 0.4364, 0.7006, 0.6378], ["O", 0.101, 0.2795, 0.5413], ["O", 0.6301, 0.9329, 0.639], ["Ga", 0.5238, 0.001, 0.5183], ["Zr", 0.5015, 0.6026, 0.6899], ["O", 0.3817, 0.9794, 0.6499], ["Ga", 0.2304, 0.4629, 0.7454], ["O", 0.0155, 0.2961, 0.8487], ["Ga", 0.8963, 0.9145, 0.7388], ["O", 0.1393, 0.1471, 0.8037], ["O", 0.9244, 0.04, 0.5875], ["Ga", 0.2725, 0.6752, 0.6267], ["O", 0.1955, 0.7284, 0.6753], ["Ga", 0.3942, 0.3918, 0.9159], ["Ga", 0.2816, 0.1925, 0.5367], ["O", 0.2852, 0.9919, 0.8818], ["Ga", 0.2237, 0.0311, 0.7701], ["O", 0.5096, 0.466, 0.4814], ["Ga", 0.08, 0.2228, 0.699], ["O", 0.3096, 0.9254, 0.7249], ["O", 0.5019, 0.9025, 0.5663], ["O", 0.6306, 0.6363, 0.4441], ["O", 0.6688, 0.6609, 0.829], ["O", 0.7973, 0.0339, 0.7135], ["Ga", 0.6522, 0.2482, 0.8408], ["O", 0.9383, 0.7127, 0.8058], ["O", 0.6283, 0.124, 0.9848], ["Zr", 0.3093, 0.3362, 0.6443], ["O", 0.9428, 0.9835, 0.7905], ["Zr", 0.1264, 0.894, 0.5728], ["Zr", 0.1786, 0.8695, 0.9163], ["Ga", 0.3745, 0.1234, 0.8578], ["O", 0.7505, 0.1609, 0.799], ["O", 0.5471, 0.1187, 0.8582], ["Ga", 0.7099, 0.206, 0.5409], ["O", 0.2604, 0.7622, 0.5745], ["O", 0.1165, 0.9188, 0.6357], ["O", 0.796, 0.9583, 0.9621], ["O", 0.7788, 0.8031, 0.4756], ["Zr", 0.5881, 0.7528, 0.7782], ["Ga", 0.8796, 0.4043, 0.5131], ["O", 0.4722, 0.2775, 0.9489], ["O", 0.694, 0.041, 0.521], ["Ga", 0.0301, 0.781, 0.6629]]}, "structure_after_r2scan": {"lattice_angstrom": [[10.88, 0.0, 0.0], [0.0, 10.88, 0.0], [0.0, 0.0, 31.433]], "sites_fractional": [["Si", 0.0112, 0.0265, 0.4353], ["Si", 0.2312, 0.2209, 0.4377], ["Si", 0.0172, 0.5134, 0.4299], ["Si", 0.2216, 0.7198, 0.4388], ["Si", 0.5197, 0.0218, 0.4272], ["Si", 0.7215, 0.2355, 0.437], ["Si", 0.5254, 0.5252, 0.4338], ["Si", 0.7281, 0.7367, 0.4299], ["Si", 0.1338, 0.3722, 0.3919], ["Si", 0.3701, 0.1267, 0.3894], ["Si", 0.1209, 0.8729, 0.3957], ["Si", 0.3703, 0.6246, 0.3935], ["Si", 0.6254, 0.3791, 0.3912], ["Si", 0.8715, 0.1337, 0.3927], ["Si", 0.6264, 0.8781, 0.3866], ["Si", 0.8762, 0.6277, 0.3897], ["Si", 0.0013, 0.2532, 0.3477], ["Si", 0.2464, 0.9954, 0.3479], ["Si", 0.0009, 0.7537, 0.3472], ["Si", 0.2532, 0.4984, 0.3471], ["Si", 0.4991, 0.2525, 0.347], ["Si", 0.7548, 0.0042, 0.3461], ["Si", 0.4954, 0.7488, 0.3469], ["Si", 0.7517, 0.5002, 0.3465], ["Si", 0.125, 0.125, 0.3029], ["Si", 0.375, 0.375, 0.3029], ["Si", 0.125, 0.625, 0.3029], ["Si", 0.375, 0.875, 0.3029], ["Si", 0.625, 0.125, 0.3029], ["Si", 0.875, 0.375, 0.3029], ["Si", 0.625, 0.625, 0.3029], ["Si", 0.875, 0.875, 0.3029], ["Si", 0.0, 0.0, 0.2596], ["Si", 0.25, 0.25, 0.2596], ["Si", 0.0, 0.5, 0.2596], ["Si", 0.25, 0.75, 0.2596], ["Si", 0.5, 0.0, 0.2596], ["Si", 0.75, 0.25, 0.2596], ["Si", 0.5, 0.5, 0.2596], ["Si", 0.75, 0.75, 0.2596], ["Si", 0.125, 0.375, 0.2163], ["Si", 0.375, 0.125, 0.2163], ["Si", 0.125, 0.875, 0.2163], ["Si", 0.375, 0.625, 0.2163], ["Si", 0.625, 0.375, 0.2163], ["Si", 0.875, 0.125, 0.2163], ["Si", 0.625, 0.875, 0.2163], ["Si", 0.875, 0.625, 0.2163], ["Si", 0.0, 0.25, 0.1731], ["Si", 0.25, 0.0, 0.1731], ["Si", 0.0, 0.75, 0.1731], ["Si", 0.25, 0.5, 0.1731], ["Si", 0.5, 0.25, 0.1731], ["Si", 0.75, 0.0, 0.1731], ["Si", 0.5, 0.75, 0.1731], ["Si", 0.75, 0.5, 0.1731], ["Si", 0.125, 0.125, 0.1298], ["Si", 0.375, 0.375, 0.1298], ["Si", 0.125, 0.625, 0.1298], ["Si", 0.375, 0.875, 0.1298], ["Si", 0.625, 0.125, 0.1298], ["Si", 0.875, 0.375, 0.1298], ["Si", 0.625, 0.625, 0.1298], ["Si", 0.875, 0.875, 0.1298], ["Si", 0.9929, 0.0028, 0.0877], ["Si", 0.2521, 0.2519, 0.0856], ["Si", 0.9981, 0.4985, 0.0842], ["Si", 0.2563, 0.746, 0.0865], ["Si", 0.4977, 0.998, 0.0859], ["Si", 0.7504, 0.2532, 0.0851], ["Si", 0.4994, 0.4987, 0.0846], ["Si", 0.7526, 0.7484, 0.0846], ["Si", 0.1262, 0.3732, 0.0407], ["Si", 0.378, 0.1277, 0.0417], ["Si", 0.1202, 0.8722, 0.0496], ["Si", 0.3775, 0.6221, 0.0385], ["Si", 0.6228, 0.3739, 0.0399], ["Si", 0.8762, 0.1292, 0.0412], ["Si", 0.6216, 0.8711, 0.0421], ["Si", 0.8735, 0.6226, 0.0376], ["Si", 0.0287, 0.2244, 0.9967], ["Si", 0.2251, 0.0128, 0.0083], ["Si", 0.0311, 0.7332, 0.0011], ["Si", 0.2291, 0.5159, 0.9963], ["Si", 0.5201, 0.2286, 0.9951], ["Si", 0.7245, 0.0223, 0.0031], ["Si", 0.5271, 0.7245, 0.9954], ["Si", 0.7307, 0.5086, 0.9939], ["O", 0.5296, 0.1006, 0.7167], ["Zr", 0.0205, 0.2097, 0.5959], ["Zr", 0.146, 0.4566, 0.565], ["O", 0.4415, 0.2236, 0.6471], ["O", 0.1597, 0.1834, 0.6468], ["Zr", 0.8912, 0.3662, 0.9049], ["Ga", 0.2045, 0.0269, 0.6716], ["Ga", 0.4486, 0.9516, 0.7035], ["O", 0.6145, 0.9356, 0.788], ["O", 0.7506, 0.2809, 0.4881], ["O", 0.5772, 0.3784, 0.8206], ["O", 0.4302, 0.1316, 0.552], ["O", 0.3196, 0.5971, 0.7257], ["O", 0.0994, 0.6001, 0.7569], ["O", 0.2666, 0.4559, 0.9511], ["Zr", 0.9172, 0.6194, 0.7502], ["O", 0.4495, 0.4316, 0.6798], ["Ga", 0.6182, 0.9679, 0.8473], ["Zr", 0.7914, 0.0445, 0.6421], ["O", 0.3084, 0.2787, 0.8742], ["O", 0.8554, 0.8693, 0.6542], ["O", 0.7707, 0.7745, 0.7418], ["Ga", 0.3353, 0.6836, 0.5299], ["O", 0.0141, 0.904, 0.88], ["Zr", 0.874, 0.6509, 0.5672], ["Ga", 0.7548, 0.7568, 0.6825], ["O", 0.7679, 0.9555, 0.8689], ["O", 0.3773, 0.752, 0.7877], ["O", 0.7022, 0.3222, 0.6571], ["Ga", 0.8113, 0.6209, 0.8426], ["O", 0.8092, 0.5123, 0.7856], ["O", 0.9435, 0.426, 0.4628], ["Ga", 0.0033, 0.8665, 0.8237], ["O", 0.5097, 0.8337, 0.8574], ["O", 0.132, 0.0891, 0.7215], ["Zr", 0.8504, 0.8627, 0.9146], ["O", 0.9009, 0.5208, 0.8747], ["O", 0.8102, 0.5274, 0.6136], ["O", 0.9428, 0.9958, 0.4814], ["O", 0.9128, 0.1947, 0.6658], ["O", 0.7798, 0.4407, 0.9512], ["Ga", 0.8185, 0.3106, 0.7053], ["Ga", 0.5826, 0.5091, 0.5281], ["Zr", 0.3277, 0.8579, 0.8392], ["O", 0.9877, 0.2784, 0.9508], ["O", 0.1323, 0.6297, 0.9856], ["O", 0.9203, 0.4461, 0.7031], ["O", 0.4916, 0.7718, 0.9471], ["O", 0.2688, 0.9214, 0.9698], ["O", 0.7319, 0.7832, 0.568], ["O", 0.6686, 0.1399, 0.6022], ["Ga", 0.6502, 0.4498, 0.7763], ["O", 0.4977, 0.6499, 0.5518], ["O", 0.2783, 0.3118, 0.5839], ["O", 0.3496, 0.0388, 0.8081], ["O", 0.7519, 0.5407, 0.5278], ["O", 0.6624, 0.3227, 0.7338], ["O", 0.2811, 0.7681, 0.4839], ["O", 0.8419, 0.2957, 0.5657], ["Ga", 0.657, 0.0722, 0.7534], ["O", 0.2626, 0.5371, 0.53], ["Zr", 0.5686, 0.772, 0.5996], ["O", 0.2478, 0.3977, 0.7956], ["O", 0.0088, 0.8079, 0.955], ["Ga", 0.7305, 0.382, 0.6035], ["O", 0.7562, 0.711, 0.9008], ["O", 0.1216, 0.1213, 0.4478], ["O", 0.1608, 0.8699, 0.7986], ["O", 0.6158, 0.1292, 0.4446], ["Zr", 0.924, 0.1847, 0.811], ["O", 0.0178, 0.8271, 0.7274], ["O", 0.1666, 0.0693, 0.5621], ["O", 0.9007, 0.6581, 0.6856], ["O", 0.4657, 0.9559, 0.4702], ["O", 0.1126, 0.6179, 0.4499], ["O", 0.7974, 0.2502, 0.8659], ["Zr", 0.2169, 0.7535, 0.7419], ["Zr", 0.5686, 0.6725, 0.9005], ["Zr", 0.4934, 0.0716, 0.6116], ["O", 0.0138, 0.6635, 0.6161], ["O", 0.0361, 0.3883, 0.6209], ["Ga", 0.5535, 0.293, 0.6865], ["O", 0.5133, 0.8007, 0.7178], ["O", 0.6068, 0.3637, 0.5628], ["Zr", 0.8209, 0.9165, 0.5183], ["O", 0.1806, 0.3585, 0.7037], ["O", 0.9824, 0.5228, 0.541], ["O", 0.4831, 0.5185, 0.8995], ["O", 0.2458, 0.7564, 0.8825], ["O", 0.2913, 0.2474, 0.4842], ["Ga", 0.1771, 0.3003, 0.834], ["O", 0.5834, 0.5841, 0.747], ["O", 0.1254, 0.1097, 0.986], ["O", 0.6396, 0.6728, 0.6545], ["O", 0.629, 0.6165, 0.9775], ["O", 0.9343, 0.2474, 0.7498], ["O", 0.9648, 0.8178, 0.5471], ["O", 0.2442, 0.5161, 0.6228], ["Ga", 0.9498, 0.5167, 0.6492], ["O", 0.4178, 0.7066, 0.6386], ["O", 0.0834, 0.2876, 0.5432], ["O", 0.6141, 0.9389, 0.64], ["Ga", 0.5086, 0.0082, 0.5208], ["Zr", 0.4831, 0.6137, 0.6915], ["O", 0.3634, 0.9888, 0.6528], ["Ga", 0.2144, 0.4709, 0.747], ["O", 0.0175, 0.3034, 0.8528], ["Ga", 0.8794, 0.9174, 0.7432], ["O", 0.12, 0.1492, 0.8073], ["O", 0.9141, 0.0485, 0.5919], ["Ga", 0.2535, 0.6832, 0.6278], ["O", 0.1778, 0.7314, 0.6775], ["Ga", 0.3864, 0.39, 0.9183], ["Ga", 0.2667, 0.1994, 0.5385], ["O", 0.2776, 0.9961, 0.8846], ["Ga", 0.2071, 0.038, 0.7734], ["O", 0.496, 0.4713, 0.4812], ["Ga", 0.0566, 0.2336, 0.7039], ["O", 0.2892, 0.9292, 0.7283], ["O", 0.485, 0.9101, 0.569], ["O", 0.6254, 0.6352, 0.4443], ["O", 0.6466, 0.6534, 0.8302], ["O", 0.78, 0.0278, 0.7142], ["Ga", 0.6457, 0.2415, 0.8401], ["O", 0.919, 0.7241, 0.8106], ["O", 0.6252, 0.1233, 0.9848], ["Zr", 0.289, 0.3449, 0.6462], ["O", 0.9265, 0.9919, 0.7934], ["Zr", 0.1069, 0.9047, 0.5753], ["Zr", 0.1705, 0.8756, 0.9204], ["Ga", 0.3676, 0.1251, 0.8608], ["O", 0.7307, 0.1574, 0.7963], ["O", 0.5406, 0.1172, 0.8606], ["Ga", 0.6968, 0.2134, 0.5426], ["O", 0.2394, 0.7696, 0.5758], ["O", 0.1006, 0.9252, 0.6386], ["O", 0.7835, 0.9525, 0.962], ["O", 0.7702, 0.8022, 0.4752], ["Zr", 0.5658, 0.7511, 0.7819], ["Ga", 0.8651, 0.4115, 0.5128], ["O", 0.4703, 0.276, 0.9493], ["O", 0.6799, 0.0476, 0.525], ["Ga", 0.0142, 0.7867, 0.6653]]}, "definitions": "The barrier for holes is the channel's valence edge less the insulator's, and that for electrons is the insulator's conduction edge less the channel's. By our own rule, the glass's valence edge passes over one filled level for every 20 anions, which in oxides usually puts it 0.2 to 0.7 eV under the highest, and with nitrogen can put it further. Its conduction edge passes over up to as many empty levels that are spread over fewer than ten atoms.", "run_times": ["r²SCAN and HSE06 on the channel's crystal in our DFT code (8 atoms): 26 s on 16 vCPUs (Intel Xeon).", "melt, quench and vibrations of the glass with PET-MAD, 6 runs (108 atoms): 845 to 2,530 s each on 4 vCPUs (AMD EPYC, Intel Xeon).", "r²SCAN relaxation of the glass in our DFT code, 6 runs (108 atoms): 100 to 278 s each on 16 vCPUs (AMD EPYC, Intel Xeon).", "levels of the glass in our DFT code, once with HSE06 and twice with dielectric-dependent PBE0, 6 runs (108 atoms): 224 to 487 s each on 16 vCPUs (AMD EPYC, Intel Xeon).", "melt and quench of the insulator on the channel with PET-MAD, 10 runs (231 atoms): 720 to 1,363 s each on 16 vCPUs (AMD EPYC, Intel Xeon).", "r²SCAN relaxation of the stack in our DFT code, 10 runs (231 atoms): 115 to 566 s each on 16 vCPUs (AMD EPYC, Intel Xeon)."]}